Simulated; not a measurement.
{"formula": "Ag6InGa5", "space_group": "C2/m", "property": "optical response and colour of a metal", "method": {"name": "r²SCAN", "program": "dft", "known_error": "In our tests on 21 metals, its reflectance near 633 nm missed the measured one by 4 percentage points in the median, but by 19 to 28 in copper, TiN and AuAl₂, and in an earlier test by 38 in VN."}, "notes": ["The spectrum is that of independent particles, without local fields or spin–orbit coupling. The free electrons' damping isn't calculated, but taken as 0.1 eV. The transitions between bands are smeared by 0.1 eV, and their lifetimes, which would smooth peaks and dips, are left out.", "A reflectance is a flat surface's at normal incidence, and the colour is that of its mirror reflection in daylight. They and ε are means over polarisations. The film is free-standing and has that mean ε, and the sunlight is AM1.5G. The sphere is far smaller than the wavelength, and a value for a range is a mean over photon energy.", "r²SCAN puts the filled d bands of Ag too high, so any transitions from them begin too low, in a true metal by some tenths of an eV.", "The lowest plasmon is taken as the first energy at which ε₁ rises through zero with an ε₂ under 2, or under 5 if that zero is sharp. The strongest peak of energy loss can lie far higher. Over 8 eV ε₁ often grazes zero, so the plasmon can be many eV wide, and another zero could have counted. Its energy hasn't been tested against measurement."], "structure": {"cell": {"a": 4.955, "b": 9.519, "c": 9.134, "beta": 98.88}, "sites": [["Ag", "4i", 0.2528, 0, 0.7425], ["Ag", "8j", 0.2447, 0.3303, 0.7446], ["In", "2a", 0, 0, 0], ["Ga", "2d", 0, 0.5, 0.5], ["Ga", "4g", 0, 0.3289, 0], ["Ga", "4h", 0, 0.1658, 0.5]], "relaxed_in": "r²SCAN", "starting_structure": "a calculated one from the Alexandria database"}, "values": {"unscreened_plasma_energy_of_free_electrons_eV": 8.12, "least_unscreened_plasma_energy_over_polarisations_eV": 7.12, "polarisation_of_plasmon_and_onset": "in the direction in which the crystal conducts best", "lowest_plasmon_eV": 10.28, "interband_onset_eV": null, "reflectance_percent": {"450 nm": 80, "550 nm": 81, "633 nm": 81, "650 nm": 81}, "permittivity_at_633_nm": {"ε1": -27, "ε2": 18}, "interband_ε2": {"0.5 eV": 56, "0.75 eV": 47, "1 eV": 37, "1.25 eV": 32, "1.5 eV": 26, "2 eV": 16, "3 eV": 7.5, "5 eV": 4.3}, "plasmonic_quality_−ε1/ε2_at_633_nm": 1.5, "colour_CIELAB": {"L*": 92, "a*": 0, "b*": 0, "C*": 0}, "sunlight_absorbed_by_an_opaque_piece_percent": 18, "daylight_through_a_10_nm_film_percent": 20, "width_of_hyperbolic_range_eV": 0.0, "absorption_of_a_small_sphere_in_water_um2_per_um3": {"400 to 700 nm": 7.9, "700 to 1350 nm": 2.6}, "mean_interband_ε2_from_800_to_2500_nm": 38}, "ground_state": {"method": "r²SCAN", "program": "dft", "energy_above_hull_meV_per_atom": 70, "magnetic_order": "none"}, "notes_on_the_results": {"notes": ["The free electrons' plasma energy is 8.12 eV (8.7 along b, 8.5 nearly perpendicular to the bc plane and 7.1 at 7° from c). The plasmon is given for light polarised in the direction in which the crystal conducts best. With the transitions between bands, the lowest plasmon lies at 10.28 eV, where that polarisation's ε₁ rises through zero and ε₂, with the free electrons' part, is 1.2.", "For light polarised in the direction in which the crystal conducts best, the ε₂ of the transitions between bands is already over 1 at 0.3 eV, the lowest energy that is looked at, so no onset is given. A clear window, in which it stays under 1 just above the plasmon, is looked for only where the plasmon lies under 5 eV.", "At 633 nm, by axis, ε is −37 + 16i along a, −35 + 13i along b and −8.8 + 26i perpendicular to the ab plane. Depending on the polarisation, the reflectance runs from 65 to 89%, a contrast of 25 points by the unrounded values.", "The absorption of a small sphere of it in water has no strong, clear peak between 0.5 and 5 eV, but rises to 137 μm² per μm³ by 5 eV. The sphere's plasmon needs ε₁ near −3.5 and a small ε₂."]}, "run_times": {"this_property": ["r²SCAN single point with independent-particle optics (12 atoms, 300 k-points, 162 bands, k·p interpolation between the k-points): 98 s on 16 vCPUs (AMD EPYC)."]}}